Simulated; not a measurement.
{"material": "amorphous SiO₂/largely crystalline HfO₂ with an oxide layer of 75% W and 25% Y", "family": "dipole layers between amorphous silica and largely crystalline hafnia", "design": {"dopant": "Y", "codopant": "W", "share": 75}, "added_cations_1e14_per_cm2": {"W": 5.44, "Y": 1.81}, "method": "Learned potentials made this structure. NEP89 quenched the two films, and PET-MAD relaxed them, and then, with every mass set to 25 u, melted the middle of the stack at 5000 K, held it at 3200 K for 4.5 ps, cooled it to 1400 K in 9 ps and then to 100 K, and relaxed it. r²SCAN at 500 eV (PAW, Γ point, dipole correction) then relaxed it for up to 12 steps, towards 0.12 eV/Å. Atoms tagged 0 stayed where the potentials put them, and those tagged 2 moved as one body. The undoped stacks' and crystalline oxides' values were calculated beforehand in the DFT code, with the same PAW files. A threshold shift is the vacuum step of a blank, which is the same stack with a layer of HfO₂, less this stack's.", "check_against_measurements": "This method missed its check: for six elements, differences between mean shifts were 0.32 V off, where 0.25 was allowed and predicting no change gives 0.44. That supports a large change's direction, and not its size. The other quantities are unchecked. No measured shift was compared for W. Measured with Y alone, in other stacks: −0.14 V for 0.1 nm of its oxide, and −0.22 V for 0.7 nm (Zheng et al., IEEE Transactions on Electron Devices, 2022).", "limits": "There is no silicon channel, gate metal or fixed charge, and the layer was put at the interface by hand. The potentials have no explicit long-range electrostatics. PET-MAD's energies favour large dipoles more than r²SCAN's do, so it probably exaggerates differences between layers. The slab's free faces can set its gap. The melt's height is fixed by an assumed volume for each oxide, which the added thickness mostly repeats.", "note": "This is one small glass. Its step scatters from glass to glass by 0.6 to 1.2 V, depending on the layer, so only the mean of many is a prediction. A state's shares are as the DFT code divides it among the atoms, and another division would give other shares.", "zero_of_the_shifts": "The blank only adds HfO₂ to HfO₂, which should shift nothing, yet its vacuum step lies 0.26 ± 0.05 V from that of the stack with no layer, for an unknown cause. So the zero of these shifts is unsure by about that much, and those from the blank were mostly more negative than the measured ones. This layer's mean shift is negative from the blank and positive from the stack with no layer, so the calculation doesn't show which way it moves a threshold.", "threshold_shift_of_all_cells_V": {"mean": -0.235, "standard_error": 0.076, "cells": 127, "mean_from_the_stack_with_no_layer": 0.027}, "r2SCAN": {"vacuum_step_hafnia_less_silica_eV": -1.657, "slab_gap_eV": 3.308, "highest_filled_state_shares": {"O": 0.95, "Si": 0.0, "Hf": 0.04, "Y": 0.0, "W": 0.0}, "lowest_empty_state_shares": {"O": 0.38, "Si": 0.0, "Hf": 0.02, "Y": 0.01, "W": 0.59}, "threshold_shift_V": 0.641, "largest_force_left_eV_per_angstrom": 0.119, "dopants": {"W": {"effective_coordination_number": 4.16, "oxygen_bond_angstrom": 1.828, "share_of_its_oxygens_on_Si": 0.08, "share_of_its_oxygens_on_Hf": 0.46}, "Y": {"effective_coordination_number": 5.96, "oxygen_bond_angstrom": 2.298, "share_of_its_oxygens_on_Si": 0.0, "share_of_its_oxygens_on_Hf": 0.75}}, "Si_O_Si_bridges": 47, "oxygens_on_one_Si": 2, "O_O_bonds": 0}, "structure_from_the_learned_potentials": {"cell_angstrom": [10.5, 10.5, 31.0], "elements": "O Si O O O Si Si Si Si O O Si O O O O Si O O O O O O Si O Si O O O O O Si O O O O Si O O Si O O Si O Si Si O O O Si Si Si Si O Si Si O Si O O O Si Si O O O O O O O O O O Hf O O O Hf Hf Hf O O O Hf O O O O Hf Hf Hf Hf O Hf Hf O O O O O Hf Hf O O O Hf Hf Hf O O O O O O O Hf O O O O O O O Hf O O Hf Hf Hf O O Hf O O O O Hf O O O O O O Hf O O Y O O O O Y O W W O O O W O O O W O O O W O W O O O O", "tags": "10011101111111000001100011010111011110101011100001010001110100000111000122221112212121111111212211222121222122221112111221121212211122112211221211111111111111111111111111111", "positions_angstrom": [[4.784, 10.186, 12.146], [4.524, 10.298, 6.126], [1.972, 4.996, 6.671], [3.247, 0.008, 10.08], [1.832, 5.328, 10.821], [4.018, 2.773, 12.317], [3.104, 3.962, 7.242], [0.794, 6.03, 11.871], [5.693, 8.999, 11.533], [0.904, 8.673, 10.369], [8.326, 6.156, 13.315], [0.8, 8.911, 11.972], [3.007, 1.537, 12.267], [7.299, 2.753, 10.518], [4.598, 0.019, 7.763], [3.506, 0.895, 5.462], [0.924, 6.164, 7.137], [7.426, 4.479, 6.519], [9.435, 8.549, 8.835], [0.936, 4.992, 13.139], [7.291, 9.162, 11.704], [1.912, 10.171, 7.067], [0.801, 6.593, 8.706], [9.848, 1.529, 6.47], [9.286, 3.656, 17.945], [7.296, 5.141, 12.548], [3.828, 8.836, 5.901], [7.966, 1.057, 12.431], [4.62, 3.964, 6.575], [3.382, 3.683, 13.457], [4.253, 6.0, 10.94], [10.457, 7.564, 9.659], [3.237, 8.404, 8.42], [5.562, 2.33, 12.518], [5.777, 5.343, 13.064], [3.292, 6.157, 13.516], [3.273, 0.08, 11.711], [7.57, 10.186, 7.719], [7.78, 3.643, 12.914], [2.565, 8.672, 6.946], [9.865, 9.634, 12.287], [9.697, 3.078, 6.876], [7.128, 2.392, 12.107], [5.248, 7.754, 12.445], [4.577, 6.303, 12.517], [2.15, 1.126, 6.345], [9.974, 0.565, 7.783], [9.91, 5.659, 6.753], [6.497, 2.114, 7.106], [3.293, 4.858, 10.29], [7.138, 0.727, 6.535], [8.497, 10.245, 11.642], [8.919, 4.444, 7.224], [8.658, 4.427, 8.843], [4.135, 9.626, 9.048], [7.34, 4.194, 9.766], [5.346, 8.965, 9.928], [2.37, 4.835, 13.954], [6.092, 4.233, 8.721], [2.094, 9.736, 12.406], [2.488, 2.455, 7.241], [8.942, 10.105, 8.601], [6.124, 3.7, 7.177], [1.508, 7.546, 6.463], [8.492, 1.073, 5.69], [7.305, 5.331, 10.928], [8.755, 0.182, 10.099], [10.033, 6.496, 10.867], [3.309, 4.565, 8.707], [6.03, 0.002, 5.59], [0.724, 1.404, 5.613], [3.873, 3.48, 10.88], [3.601, 2.834, 23.72], [5.351, 3.95, 24.001], [0.104, 5.36, 23.519], [5.344, 5.321, 25.47], [1.762, 6.804, 21.702], [7.104, 0.35, 21.422], [7.102, 5.636, 21.395], [7.104, 1.367, 25.111], [7.101, 0.111, 23.529], [0.159, 4.286, 20.009], [1.85, 0.071, 25.483], [5.249, 3.103, 20.124], [7.098, 8.084, 23.712], [5.333, 9.514, 21.885], [1.847, 9.53, 21.832], [9.066, 7.515, 17.835], [1.939, 8.228, 20.216], [3.614, 0.45, 21.374], [0.092, 5.677, 21.435], [1.913, 3.066, 20.126], [3.589, 5.361, 23.519], [8.941, 3.181, 19.996], [8.854, 3.949, 24.004], [8.847, 5.324, 25.471], [1.799, 1.547, 21.555], [5.366, 4.238, 21.843], [8.856, 0.072, 25.481], [5.351, 0.072, 25.484], [5.348, 9.202, 24.011], [3.58, 5.677, 21.508], [3.598, 0.11, 23.527], [7.458, 5.951, 16.17], [0.103, 2.834, 23.722], [3.594, 6.612, 25.105], [1.851, 3.952, 24.008], [0.094, 0.412, 21.336], [0.102, 0.112, 23.523], [0.097, 8.086, 23.715], [5.355, 2.514, 25.53], [1.843, 7.764, 25.534], [8.85, 6.738, 21.433], [5.407, 6.774, 21.752], [6.946, 1.78, 19.379], [3.602, 1.365, 25.111], [7.126, 4.256, 19.87], [8.8, 1.557, 21.259], [8.849, 4.222, 21.824], [1.854, 2.514, 25.538], [5.349, 7.762, 25.533], [2.402, 0.152, 17.73], [6.904, 9.62, 19.827], [7.096, 6.615, 25.1], [3.605, 7.065, 20.062], [7.094, 5.36, 23.515], [5.312, 8.201, 20.244], [8.849, 9.202, 24.007], [0.103, 1.363, 25.111], [3.602, 8.992, 15.838], [3.647, 9.572, 19.868], [0.386, 0.434, 17.828], [7.105, 2.835, 23.717], [8.844, 7.764, 25.531], [6.84, 6.895, 19.661], [0.321, 2.01, 16.545], [1.847, 9.202, 24.008], [3.596, 8.085, 23.72], [0.668, 5.6, 17.408], [1.855, 4.242, 21.886], [1.848, 5.322, 25.481], [8.852, 2.515, 25.537], [8.872, 9.573, 21.811], [0.097, 6.616, 25.104], [5.451, 1.539, 21.518], [0.319, 7.11, 19.559], [8.764, 8.293, 19.882], [5.319, 10.474, 17.561], [4.076, 2.554, 15.87], [4.278, 5.462, 16.395], [3.616, 1.856, 19.856], [5.959, 5.903, 17.74], [9.697, 4.413, 15.398], [6.982, 0.733, 17.854], [0.112, 3.855, 16.738], [4.943, 7.973, 18.085], [0.278, 9.703, 19.699], [10.309, 7.045, 15.588], [8.581, 6.774, 15.051], [2.17, 8.04, 18.06], [2.091, 3.454, 17.938], [0.978, 7.455, 12.655], [3.685, 9.304, 17.49], [5.071, 3.773, 18.104], [7.073, 1.873, 16.607], [0.192, 1.766, 19.519], [0.317, 7.429, 17.477], [7.969, 8.355, 14.97], [3.612, 3.843, 16.869], [8.669, 0.056, 17.889], [0.307, 9.183, 16.847], [3.568, 4.354, 20.035], [2.016, 4.404, 15.501]]}, "structure_after_r2SCAN": {"cell_angstrom": [10.5, 10.5, 31.0], "elements": "O Si O O O Si Si Si Si O O Si O O O O Si O O O O O O Si O Si O O O O O Si O O O O Si O O Si O O Si O Si Si O O O Si Si Si Si O Si Si O Si O O O Si Si O O O O O O O O O O Hf O O O Hf Hf Hf O O O Hf O O O O Hf Hf Hf Hf O Hf Hf O O O O O Hf Hf O O O Hf Hf Hf O O O O O O O Hf O O O O O O O Hf O O Hf Hf Hf O O Hf O O O O Hf O O O O O O Hf O O Y O O O O Y O W W O O O W O O O W O O O W O W O O O O", "tags": "10011101111111000001100011010111011110101011100001010001110100000111000122221112212121111111212211222121222122221112111221121212211122112211221211111111111111111111111111111", "positions_angstrom": [[4.863, 10.278, 12.1], [4.524, 10.298, 6.126], [1.972, 4.996, 6.671], [3.268, 0.039, 10.072], [1.93, 5.53, 10.809], [4.025, 2.87, 12.394], [3.104, 3.962, 7.242], [0.827, 6.131, 11.847], [5.77, 9.093, 11.479], [0.928, 8.685, 10.365], [8.346, 6.334, 13.276], [0.832, 9.0, 11.957], [3.065, 1.598, 12.27], [7.262, 2.821, 10.561], [4.598, 0.019, 7.763], [3.506, 0.895, 5.462], [0.924, 6.164, 7.137], [7.426, 4.479, 6.519], [9.435, 8.549, 8.835], [0.984, 5.066, 13.078], [7.361, 9.259, 11.62], [1.912, 10.171, 7.067], [0.801, 6.593, 8.706], [9.848, 1.529, 6.47], [9.513, 4.793, 17.917], [7.372, 5.257, 12.537], [3.828, 8.836, 5.901], [7.986, 1.153, 12.436], [4.62, 3.964, 6.575], [3.314, 3.726, 13.55], [4.393, 6.099, 10.784], [10.47, 7.584, 9.651], [3.237, 8.404, 8.42], [5.58, 2.454, 12.612], [5.827, 5.423, 13.003], [3.361, 6.262, 13.289], [3.337, 0.146, 11.698], [7.57, 10.186, 7.719], [7.84, 3.756, 12.925], [2.565, 8.672, 6.946], [9.929, 9.779, 12.264], [9.697, 3.078, 6.876], [7.14, 2.499, 12.157], [5.349, 7.842, 12.383], [4.691, 6.394, 12.364], [2.15, 1.126, 6.345], [9.974, 0.565, 7.783], [9.91, 5.659, 6.753], [6.497, 2.114, 7.106], [3.349, 4.963, 10.263], [7.138, 0.727, 6.535], [8.543, 10.363, 11.625], [8.919, 4.444, 7.224], [8.658, 4.427, 8.843], [4.135, 9.626, 9.048], [7.338, 4.236, 9.769], [5.377, 9.0, 9.894], [2.432, 5.032, 13.858], [6.092, 4.233, 8.721], [2.17, 9.766, 12.377], [2.488, 2.455, 7.241], [8.942, 10.105, 8.601], [6.124, 3.7, 7.177], [1.508, 7.546, 6.463], [8.492, 1.073, 5.69], [7.362, 5.399, 10.907], [8.801, 0.257, 10.073], [10.049, 6.527, 10.86], [3.309, 4.565, 8.707], [6.03, 0.002, 5.59], [0.724, 1.404, 5.613], [3.874, 3.625, 10.983], [3.774, 4.108, 23.658], [5.524, 5.225, 23.939], [0.277, 6.635, 23.457], [5.517, 6.596, 25.408], [1.916, 8.033, 21.609], [7.273, 1.571, 21.36], [7.278, 6.866, 21.321], [7.276, 2.642, 25.049], [7.274, 1.385, 23.467], [0.334, 5.462, 19.972], [2.022, 1.346, 25.421], [5.428, 4.288, 20.109], [7.271, 9.359, 23.65], [5.494, 10.739, 21.815], [2.031, 10.742, 21.761], [9.16, 8.423, 17.817], [2.107, 9.417, 20.117], [3.78, 1.634, 21.312], [0.258, 6.891, 21.363], [2.082, 4.248, 20.089], [3.762, 6.636, 23.458], [9.104, 4.379, 19.951], [9.027, 5.224, 23.942], [9.02, 6.598, 25.409], [1.963, 2.758, 21.517], [5.54, 5.482, 21.785], [9.029, 1.346, 25.419], [5.524, 1.346, 25.422], [5.521, 10.476, 23.949], [3.745, 6.885, 21.437], [3.771, 1.384, 23.465], [7.593, 6.836, 16.136], [0.276, 4.109, 23.66], [3.767, 7.887, 25.043], [2.024, 5.226, 23.946], [0.265, 1.614, 21.28], [0.275, 1.386, 23.461], [0.27, 9.36, 23.653], [5.528, 3.789, 25.469], [2.016, 9.039, 25.472], [9.028, 7.974, 21.324], [5.58, 8.011, 21.69], [7.116, 2.933, 19.362], [3.775, 2.639, 25.049], [7.299, 5.44, 19.822], [8.971, 2.784, 21.228], [9.019, 5.469, 21.767], [2.026, 3.788, 25.476], [5.522, 9.036, 25.471], [2.53, 1.271, 17.649], [7.051, 10.814, 19.77], [7.269, 7.889, 25.038], [3.776, 8.24, 19.98], [7.266, 6.635, 23.453], [5.469, 9.398, 20.171], [9.022, 10.477, 23.945], [0.276, 2.638, 25.049], [3.8, 10.165, 15.734], [3.8, 10.747, 19.792], [0.539, 1.514, 17.813], [7.278, 4.11, 23.655], [9.017, 9.039, 25.47], [6.991, 8.085, 19.589], [0.44, 3.048, 16.515], [2.02, 10.477, 23.946], [3.769, 9.36, 23.659], [0.949, 6.663, 17.256], [2.029, 5.483, 21.831], [2.021, 6.597, 25.42], [9.025, 3.789, 25.476], [9.033, 10.8, 21.736], [0.27, 7.891, 25.043], [5.625, 2.76, 21.505], [0.507, 8.273, 19.418], [8.922, 9.511, 19.763], [5.462, 11.622, 17.569], [4.406, 3.606, 15.921], [4.367, 6.507, 16.337], [3.799, 3.035, 19.826], [6.07, 7.061, 17.683], [9.894, 5.436, 15.351], [7.134, 1.817, 17.874], [0.335, 4.889, 16.698], [5.122, 9.113, 17.997], [0.461, 10.852, 19.672], [10.256, 8.039, 15.523], [8.671, 7.366, 14.829], [2.385, 9.154, 17.929], [2.252, 4.498, 17.932], [0.914, 7.548, 12.683], [3.797, 10.389, 17.402], [5.246, 4.921, 18.1], [7.313, 2.917, 16.6], [0.357, 2.901, 19.476], [0.369, 8.444, 17.361], [7.942, 8.83, 14.375], [3.8, 4.879, 16.865], [8.822, 1.084, 17.948], [0.391, 10.214, 16.864], [3.736, 5.532, 19.99], [2.16, 5.078, 15.464]]}, "run_times": ["melt and quench of 2 cells with the learned potential PET-MAD, 64 runs (173 atoms): 2,105 to 6,368 s each on 4 vCPUs (AMD EPYC, Intel Xeon).", "r²SCAN relaxation, 128 runs (173 atoms): 142 to 796 s each on 16 vCPUs (AMD EPYC, Intel Xeon).", "HSE06 single point, 4 runs (173 atoms): 520 to 941 s each on 16 vCPUs (AMD EPYC, Intel Xeon)."]}